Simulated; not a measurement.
{"property": "adsorption energy", "adsorbate": "BF3", "adsorbate_name": "boron trifluoride", "adsorbate_formula": "BF3", "surface": "TiN(111), with a full layer of O in the places of the next N", "series": ["Adsorption of the compounds MF3 on TiN(111), with a full layer of O in the places of the next N, changing the central atom M", "Adsorption of BF3 on TiN(111), changing how the surface is ended"], "definition": "The energy of the slab with one adsorbate, less those of the relaxed clean slab and the free adsorbate, so that a negative one means binding. It has no zero-point, thermal or spin–orbit term.", "method": "Plane-wave PAW DFT, with a dipole correction and Gaussian smearing of 0.2 eV, extrapolated to none. r²SCAN+rVV10 relaxed the slabs at a cutoff of 570 eV with a shifted 2×2 mesh, and their energies are single points with a shifted 3×3 mesh. rev-vdW-DF2 and vdW-DF2 each relaxed the lowest structure and its references again, with no search of its own (so a looser form may be lower in it) and with the slab scaled to its own lattice, at 510 eV (570 for vdW-DF2). The free adsorbate is in a box, at Γ with 0.01 eV of smearing. The DFT code's cutoffs are the middle of a smooth edge, and its single points have its search for lower electronic states. The slab's runs have no spin.", "slab": "The slab was cut from the bulk crystal, with 7 atomic layers, of which 4 are Ti. The lowest 3 are held at the bulk's places. A held layer of O covers its back. Its cell has 48 Ti, 36 N and 24 O, and one adsorbate on one side, which is 1.08 per nm².", "search": "The learned potential PET-MAD with D3 and another learned potential proposed poses from 208 starts and 48 further moves. DFT took a few steps in 10 trials, and went on to relax 4. The search was for the whole molecule, and didn't look for its reactions, whose products may lie much lower. Starts were put in contact, so a barrier may lie between the gas and a structure here.", "known_errors": "This sort of face wasn't checked against measurements. On others r²SCAN+rVV10 mostly bound small adsorbates too strongly, with mean errors of 23% for atoms, radicals and CO on bare metals, 31% for other molecules there and 41% on bare conducting compounds. Against the RPA on its own structures, on Cu, Ru, Mo and TiN, r²SCAN+rVV10 bound molecules more strongly by 0.42 eV on average (44%, in 38 cases), and atoms and radicals by 0.45 eV (12%, in 17). rev-vdW-DF2 did so by 21% and 13%. In 70 random cases, two searches that were at least as thorough as this one differed by over 0.05 eV in five (by up to 1.2 eV, or about 50%), and in a sixth only one of them found a minimum with the molecule whole. So a lower structure is missed in a few per cent or more. In 25 cases, 1.3 to 2 times the area moved the energy by 0.02 eV on average (1%), and 0.19 at most. On ten metallic faces two more held layers moved CO's and O's energies by 0.06 eV on average (2%), and by 0.13 at most.", "notes": ["The full, ordered layer is an idealised ending."], "adsorption_energy_eV": {"r²SCAN+rVV10": -0.36, "rev-vdW-DF2": -0.25, "vdW-DF2": -0.28}, "agreement": "The 3 functionals agree on the sign. They span 0.11 eV, or 31% of r²SCAN+rVV10's value.", "in_r²SCAN+rVV10": {"geometry": {"about": "A bond here is a distance within 0.4 Å of the sum of two covalent radii, or 0.3 Å with H.", "binding": "No atom of it is within bonding distance of the surface, and it has no ordinary hydrogen bond.", "pair_that_comes_nearest_to_a_bond_ang": {"adsorbate B to surface O": 2.38}, "height_of_its_lowest_B_over_the_outermost_O_ang": 2.4, "its_most_changed_bonds_free_and_adsorbed_ang": {"B–F": [[1.311, 1.317], [1.311, 1.317], [1.311, 1.317]]}, "largest_move_in_the_slab_but_for_H_ang": {"O": 0.02}, "shortest_distance_to_its_periodic_images_ang": 8.43}, "parts_of_the_energy_eV": {"straining_the_slab": 0.01, "straining_the_adsorbate": 0.03, "joining_the_two_in_those_shapes": -0.4}, "rVV10's_term_within_the_whole_eV": -0.19, "bader_charges_e": {"net_on_the_adsorbate's_atoms": -0.03}, "dipole_of_the_free_adsorbate_debye": 0.0, "work_function_clean_and_covered_eV": [5.64, 5.82], "vibrations": {"about": "Harmonic and unscaled. The slab is fixed. Modes against the surface are rough, and those under 100 cm⁻¹ aren't listed.", "free_per_cm": [1465, 1461, 886, 684, 477, 476], "adsorbed_per_cm": [1429, 1428, 869, 611, 472, 472, 127, 127], "change_of_zero_point_energy_on_adsorption_eV": 0.02}, "structure": {"about": "In Å, from the slab's nearest atom, with z along the outward normal.", "cell_ang": [[10.347, 0.0, 0.0], [-5.174, 8.961, 0.0], [0.0, 0.0, 26.0]], "adsorbate": ["B 0.00 0.00 2.38", "F 0.64 1.15 2.44", "F -1.32 -0.02 2.44", "F 0.67 -1.13 2.44"], "nearest_atoms_of_the_slab": ["O 0.00 0.00 0.00", "O -2.59 -1.50 -0.02", "O 2.59 -1.49 -0.02", "O 0.00 2.99 -0.02", "O 0.00 -2.99 -0.02", "O -2.59 1.50 -0.02", "O 2.59 1.49 -0.02", "Ti -1.72 0.01 -0.96", "Ti 0.87 -1.49 -0.96", "Ti 0.87 1.51 -0.96"]}}, "as_the_other_functionals_relaxed_it": {"rev-vdW-DF2": {"lattice_longer_by_percent": 0.1, "distance_from_its_B_to_O_ang": 2.55}, "vdW-DF2": {"lattice_longer_by_percent": 2.5, "distance_from_its_B_to_O_ang": 2.63}}, "orbital_levels_from_the_vacuum_eV": {"about": "An empty level within 1.2 eV of the vacuum is left out.", "r²SCAN+rVV10": {"free_adsorbate": {"highest_filled": -10.54}}}, "runs_below": "They are those on the slab with its adsorbate, and any that ran out of memory. The references' had like inputs, and are left out with their warnings. The first steps were stopped after six on purpose, which the DFT code can call a failure.", "run_times": ["relaxations with a learned potential, and not DFT (112 atoms): 27 s on one shared H100.", "search for poses with the learned potential PET-MAD-S 1.6.0 and D3 (112 atoms): 1,110 s on 16 vCPUs (AMD EPYC).", "r²SCAN+rVV10 first steps from several poses in the DFT code, 3 runs (112 atoms): 256 to 2,638 s each on 8 vCPUs (AMD EPYC, Intel Xeon).", "r²SCAN+rVV10 relaxation, 3 runs (112 atoms): 82 to 363 s each on 8 vCPUs (AMD EPYC, Intel Xeon).", "r²SCAN+rVV10 forces at displaced structures, for vibrations, in the DFT code (112 atoms): 1,990 s on 8 vCPUs (Intel Xeon).", "r²SCAN+rVV10 single point, 3 runs (112 atoms): 356 to 898 s each on 8 vCPUs (AMD EPYC, Intel Xeon).", "rev-vdW-DF2 relaxation (112 atoms): 113 s on 8 vCPUs (AMD EPYC).", "rev-vdW-DF2 single point (112 atoms): 99 s on 8 vCPUs (AMD EPYC).", "vdW-DF2 relaxation (112 atoms): 840 s on 8 vCPUs (Intel Xeon).", "vdW-DF2 single point (112 atoms): 110 s on 8 vCPUs (AMD EPYC)."]}